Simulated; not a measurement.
{"formula": "SrTiO3", "space_group": "Pm-3m", "property": "the electronic and static permittivities, Born charges and optical vibrations at Γ", "method": {"name": "the dielectric response, starting from the crystal as relaxed in r²SCAN", "program": "our DFT code", "run_in": "r²SCAN", "as_run": ["Our DFT code calculated the response to a field and the vibrations at Γ by perturbation theory in r²SCAN, for the relaxed crystal."], "by_quantity": ["birefringence: r²SCAN, of the electrons alone, at long wavelengths; in size", "refractive index: r²SCAN, of the electrons alone, at long wavelengths"], "in_general": "Perturbation theory gives the electronic permittivity and, except in most magnets, the Born charges. Where it can't take the ground state's functional, another stands in. Harmonic vibrations give the ions' part. Against measurements, r²SCAN's electronic permittivity was typically 5% off (HSE06's 2%), at worst 31% high or 66% low, and the top frequency 3%. Across 120 crystals, r²SCAN's static permittivity was typically 4% off below 20, and 21% above. Our DFT code gives the electrons' response and force constants. A repeat uses VASP. Our own scripts take slopes where runs give only forces or Berry phases, impose symmetry and sum rules, find the modes, and apply Gonze and Lee's formulas."}, "notes": ["Our DFT code calculated the response to a field and the vibrations at Γ by perturbation theory in r²SCAN, for the relaxed crystal."], "caution": "Some of these results are doubtful; see the notes after them.", "values": {"electronic_permittivity": 5.64, "static_permittivity": null, "refractive_index": 2.374, "birefringence": 0, "lowest_optical_vibration_at_Γ_in_cm⁻¹": -87, "highest_vibration_at_Γ_without_the_longitudinal_shift_in_cm⁻¹": 536, "highest_vibration_at_Γ_with_the_longitudinal_shift_in_cm⁻¹": 772}, "structure": {"cell": {"a": 3.907}, "sites": [["Sr", "1a", 0, 0, 0], ["Ti", "1b", 0.5, 0.5, 0.5], ["O", "3c", 0, 0.5, 0.5]], "relaxed_in": "r²SCAN", "starting_structure": "a measured one from the Crystallography Open Database"}, "notes_on_the_results": {"notes": ["Electronic permittivity ε∞, with the ions held: 5.64. Well below the gap and above the vibrations, the mean gives a refractive index of 2.374.", "Born charges in e, as means over directions: Sr +2.52, Ti +7.14, O −3.22 (principal values −5.68, −1.99 and −1.99).", "The static permittivity is too unsure to count as a result. A vibration at Γ is imaginary, at 87i cm⁻¹, so in r²SCAN the crystal would distort, unless zero-point motion or heat holds it. The ions' response holds only at a minimum. Moving the atoms along the vibration at 87i cm⁻¹ would lower the space group to P4mm, R3m or Amm2, or further, depending on how its components are combined. From the electrons and the real vibrations alone, the static permittivity would be 8.19.", "Optical vibrations at Γ, without the longitudinal shift, in cm⁻¹: 87i* (×3), 161* (×3), 250 (×3), 536* (×3). Those marked * are infrared-active. The lowest one's kinetic energy is 67% O and 28% Ti, and the highest one's 100% O. With the field that a long polar wave brings, the highest frequency in any direction is 772 cm⁻¹, and that vibration's kinetic energy is 78% O and 20% Ti."], "on_the_method": {"caveats": ["The static permittivity is too unsure to count as a result. A vibration at Γ is imaginary, at 87i cm⁻¹, so in r²SCAN the crystal would distort, unless zero-point motion or heat holds it."]}}, "run_times": {"this_calculation": ["Our DFT code, r²SCAN DFPT Γ-point phonons, permittivity and Born charges with their ground state (5 atoms, 256 k-points, 256-point k-mesh for the field's response in a reduced basis, 800-point k-mesh for the sum of the electric susceptibility): 59 s on 4 vCPUs (Intel Xeon)."]}}